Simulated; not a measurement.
{"formula": "HfTiO4", "space_group": "P2/c", "property": "point defect", "of": {"defect": "interstitial O"}, "method": {"name": "r²SCAN supercell at one k-point, searched from several starting structures in PBEsol, relaxed in VASP, given its energies by single points in our DFT code, corrected for its size, and set against HSE06's band edges", "program": "VASP 6.6.1 for the supercells' structures, with our DFT code for their energies, our DFT code for the band edges and the permittivity, and pydefect 0.10.1 for the correction", "known_error": "This sort of defect wasn't checked systematically, but donors' levels deeper than 0.1 eV were 0.4 eV from measured ones on average, and anion vacancies' 0.6 eV; formation energies were 0.5 eV off for Schottky and Frenkel pairs, nearly all in halides, and a like calculation of neutral oxygen vacancies was 0.8 eV off. All those tests but the oxygen vacancies' had VASP's energies for the supercells, and not our DFT code's. The cells weren't relaxed again in our DFT code, which would usually change the energies only slightly. A capture's relaxation and emission peak are more sensitive to that."}, "notes": ["Charges from +2 to −2 were calculated, in a supercell of 96 atoms whose images lie 10.3 Å apart. There, at one mean-value k-point, away from Γ, VASP relaxed 16 defect structures with PBEsol, and then, with r²SCAN, the best at each charge that the defect held. A relaxation stops, often at its first step in the second functional, once it is predicted to gain under 4 meV more in the first or 8 meV in the second, and that gain is counted. One that runs out of steps may have up to 50 meV left. The size correction (after Kumagai and Oba) uses a static permittivity of 19 to 44 by axis.", "Each charge's spin was chosen at a k-point that splits degenerate levels, and in PBEsol unless another came close there, so a higher one may be the true one. Only its likeliest places were calculated, so a lower one may have been missed. Only the nearest neighbours are listed, so longer bonds may be left out. In such a compound of Ti, HSE06's gap may be too wide as well as too narrow, and the levels' depths err with it. The edges' error also passes into the formation energies of charged states, and of those with a shallow or localised carrier.", "The remaining notes are on the crystal's structure and ground state.", "In a wide-gap oxide of Ti, V, Nb, Ta, Mo or W, the gap in r²SCAN is typically 0 to 15% below the measured edge of absorption, by our tests."], "structure": {"cell": {"a": 4.884, "b": 5.163, "c": 5.021, "beta": 97}, "sites": [["Hf", "2e", 0, 0.2369, 0.25], ["Ti", "2f", 0.5, 0.6971, 0.25], ["O", "4g", 0.2377, 0.0764, 0.5902], ["O", "4g", 0.2544, 0.4355, 0.9944]], "relaxed_in": "r²SCAN", "starting_structure": "a calculated one from the Alexandria database"}, "values": {"host_band_gap_eV": 4.83, "stable_charges": [2, 0, -2], "further_charges_may_be_stable": true, "transition_levels": [{"charges": "+2/0", "above_valence_band_eV": 0.94, "below_conduction_band_eV": 3.89}, {"charges": "0/-2", "above_valence_band_eV": 2.25, "below_conduction_band_eV": 2.58}], "formation_energy_with_fermi_level_at_valence_band_top_eV": {"+2": 1.14, "+1": 2.1, "0": 3.01, "-1": 5.68, "-2": 7.51}, "formation_energy_with_fermi_level_in_mid_gap_eV": 2.68, "growth_for_these_energies": {"favours_the_defect": "most", "chemical_potentials_from_elements_at_0_K_eV": {"O": -1.1}, "in_equilibrium_with": ["the phases into which the crystal would decompose, in its place", "O₂ gas at 1000 K and 1 bar"]}, "opposite_growth": {"chemical_potentials_from_elements_at_0_K_eV": {"O": -4.0}, "in_equilibrium_with": ["the phases into which the crystal would decompose, in its place", "solid TiO₂ from the Materials Project", "solid Ti₅O₉"], "adds_to_formation_energy_eV": 2.9}, "capture_of_a_carrier": {"charge_before": -1, "captures": "hole", "zero_phonon_line_eV": 2.67, "relaxation_energy_eV": null, "mean_phonon_energy_meV": null, "huang_rhys_factor": null, "classical_barrier_to_nonradiative_capture_eV": null, "emission_peak_if_radiative_eV": null, "emission_width_at_300_K_eV": null}}, "ground_state": {"method": "r²SCAN", "program": "our DFT code", "energy_above_hull_meV_per_atom": 17, "magnetic_order": "none"}, "notes_on_the_results": {"notes": ["Aligned by the mean electrostatic potential, HSE06's valence-band top lies 0.69 eV below r²SCAN's, and its conduction-band bottom 0.63 eV above r²SCAN's, whose gap is 3.51 eV with the supercell's settings. These values leave out spin–orbit coupling, which hardly changes the ground state's gap. Unless it is said below, a deep level stays put while those edges move, so its depth changes by that edge's shift.", "The formation energies and levels are from single points in our DFT code with r²SCAN, at the same k-point, on the structures that VASP relaxed: the perfect cell's and the defect's at charges of +2, +1, 0, −1 and −2. The elements' energies are our DFT code's too, as the chemical potentials are. The structures, the spins, the orbitals that decide which states count and the relaxation that follows a capture are VASP's. So are r²SCAN's own gap and band edges above, and the energy by which the perfect crystal traps a carrier, which therefore compares only roughly with the energies here.", "The level (+2/0) takes more than one electron at once, but there the charge +1 lies 0.02 eV higher, so near that a negative U isn't shown. The level (0/−2) takes more than one electron at once (negative U), and there the charge −1 lies 0.42 eV higher.", "At a charge of −2, it has 2 Ti at 2.06 Å, 2 Hf at 2.17 to 2.29 Å and 5 O at 2.19 to 2.44 Å. At a charge of 0, it has 1 O at 1.46 Å. At a charge of +2, it has 2 O at 1.45 to 1.50 Å.", "These energies put the crystal 17 meV per atom above its competing phases of other formulas, which is within the functional's error, so it is taken as level with them, which narrows the chemical potentials' range or fixes them. From its element at 0 K, whatever else that would form, it costs 1.10 eV less.", "At a charge of −1 the defect can capture a hole from the valence-band top, which frees 2.67 eV. The energy that the atoms then give to phonons is uncertain, since before they move the captured carrier may lie partly in a band, so it isn't given, and nor is what follows from it. Any error in HSE06's gap passes into these energies. This capture is at the level (0/−1), 2.67 eV above the valence-band top and 2.16 eV below the conduction-band bottom. That isn't among the levels above, since the state at a charge of −1 misses being stable by 0.42 eV where it comes nearest. In that state, with one unpaired electron and 76% of the atoms' spin on two O, it has 5 O at 2.00 to 2.43 Å, 2 Ti at 2.04 to 2.32 Å and 2 Hf at 2.25 to 2.41 Å. The hole is taken from its band's edge, though by this method it first traps itself in this crystal, by 0.46 eV, which would lower the zero-phonon line by as much.", "O₂ is taken as no richer than at 1000 K and 1 bar, and all else is at 0 K. With the Fermi level less than 1.07 eV below the conduction-band bottom its energy is below zero, so it would form until it had pushed the Fermi level back."]}, "run_times": {"this_property": ["Our DFT code, r²SCAN single point, 7 runs: from 10 s (12 atoms, 90 k-points) to 96 s (97 atoms, 1 k-point, spin-polarised, charged cell) on 4 vCPUs, summing to 6.4 min.", "Our DFT code, HSE06 single point with band energies (12 atoms, 40 k-points, bands at 5 k-points): 46 s on 16 vCPUs (AMD EPYC).", "Our DFT code, r²SCAN single point with band energies (12 atoms, 160 k-points, bands at 4 k-points): 12 s on 4 vCPUs (AMD EPYC).", "Our DFT code, r²SCAN DFPT Γ-point phonons, permittivity and Born charges with their ground state (12 atoms, 90 k-points, further k-points of its own for the field's response): 23 s on 16 vCPUs (AMD EPYC).", "pydefect, finite-size charge corrections, 16 runs: 2 to 3 s each on 4 vCPUs, summing to 38 s.", "Its runs, timed or not, include those on the perfect crystal, and any on an element, but not those behind its hull of competing phases."]}}